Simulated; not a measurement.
{"material": "Si₀.₅₉₃₇₅Ge₀.₄₀₆₂₅/Ge on Si₀.₂₅Ge₀.₇₅(001)", "family": "junctions of silicon, germanium and tin", "design": {"substrate": "Si0.25Ge0.75", "face": "001", "first": "Si0.59375Ge0.40625", "second": "Ge"}, "junction": "Si₀.₅₉₃₇₅Ge₀.₄₀₆₂₅/Ge on Si₀.₂₅Ge₀.₇₅(001)", "substrate": "Si0.25Ge0.75", "face": "001", "method": "VASP. Each layer is strained to the substrate's lattice and relaxed in r²SCAN+rVV10. Its band edges are HSE06's, plus the shift that spin–orbit coupling gives the valence edge in r²SCAN. A superlattice of the two, relaxed in r²SCAN, lines them up. An alloy's conduction edge is the centre of its lowest unfolded valley. Its valence edge comes from the centre of its cell's three top levels, split again by the standard three-band formula, with its parents' calculated splitting under this strain and the cell's own strength of spin–orbit coupling.", "check_against_measurements": {"summary": "Against 19 measured junctions on (001), the barrier for holes missed by 0.10 eV on average, which passed narrowly. Most were measured by only one laboratory each, 17 have pure silicon as one side, and only three differ in tin, by up to 10%. The four barriers for electrons all join silicon to alloys with at most 35% germanium, so those in germanium-rich or tin alloys are unchecked, as are junctions of germanium with its tin alloys, the (110) face and the gaps.", "properties": {"barrier for holes": {"bar": "met", "least_change_taken_as_resolved": "0.2 eV"}, "barrier for electrons": {"bar": "missed, with only four measured junctions against the six needed, though those were 0.05 eV off on average", "least_change_taken_as_resolved": "0.2 eV"}}}, "limits": "The atoms are at rest and the interfaces abrupt. Each layer is taken as coherent and uniform, whether or not it could be grown so. This method's gaps are mostly too small, by up to about 0.3 eV in cubic III–V compounds, 0.5 in cubic II–VI ones and 0.9 in ZnO, so it can close a narrow gap that is really open. Against the centre of the top levels in cells of 256 atoms, in r²SCAN without spin–orbit coupling, an alloy's valence edge was mostly within 0.04 eV, but up to 0.12 too low in alloys of very unlike anions, whose highest, partly localised level lay up to 0.18 above it. The small cell also mixes the valleys, so the conduction edge can lie 0.3 eV above the cell's lowest level, and is then uncertain by about 0.1.", "definition": "A barrier is the step in energy that a carrier meets in passing from the first layer into the second, as the mean of the superlattice's two interfaces. For electrons it is the second layer's conduction edge less the first's, and for holes the first layer's valence edge less the second's.", "barriers_eV": {"HSE06": {"electrons": 0.391, "holes": -0.383}, "HSE06 with spin–orbit coupling": {"electrons": 0.391, "holes": -0.459}}, "alignment_as_calculated": "of type II, with electrons in the first layer and holes in the second, whose edges lie 0.31 eV apart", "first_layer": {"material": "Si0.59375Ge0.40625", "cell": "one special quasirandom structure of 32 atoms", "unstrained_a_by_Vegards_law_A": 5.521, "mean_strain_in_plane_percent": 1.36, "strain_along_growth_axis_percent": -1.28, "mean_tensile_stress_in_plane_GPa": 2.4, "mean_bond_lengths_A": {"Ge–Ge": 2.446, "Si–Ge": 2.411, "Si–Si": 2.371}, "band_gap_eV": {"HSE06": 0.793, "HSE06 with spin–orbit coupling": 0.772}, "HSE06_valleys_above_conduction_edge_eV": {"Δ": [0.27, 0.27, 0.0], "X": [0.36, 0.35, 0.14], "L": [0.63, 0.61, 0.63, 0.61], "Γ": [1.69]}, "splitting_of_top_two_valence_bands_from_its_parents_under_this_strain_eV": 0.145, "small_cells_own_highest_level_above_the_valence_edge_eV": -0.001, "structure_before_relaxing": {"cell_A": [[7.914, 0.0, 0.0], [0.0, 7.914, 0.0], [0.0, 0.0, 10.903]], "symbols": ["Ge", "Si", "Si", "Si", "Ge", "Ge", "Si", "Si", "Ge", "Si", "Si", "Si", "Si", "Si", "Si", "Ge", "Ge", "Si", "Ge", "Si", "Si", "Ge", "Ge", "Ge", "Si", "Si", "Si", "Ge", "Si", "Ge", "Ge", "Si"], "positions_A": [[0.0, 0.0, 0.681], [1.978, 0.0, 2.044], [1.978, 1.978, 3.407], [0.0, 1.978, 4.77], [0.0, 0.0, 6.133], [1.978, 0.0, 7.496], [1.978, 1.978, 8.859], [0.0, 1.978, 10.221], [0.0, 3.957, 0.681], [1.978, 3.957, 2.044], [1.978, 5.935, 3.407], [0.0, 5.935, 4.77], [0.0, 3.957, 6.133], [1.978, 3.957, 7.496], [1.978, 5.935, 8.859], [0.0, 5.935, 10.221], [3.957, 0.0, 0.681], [5.935, 0.0, 2.044], [5.935, 1.978, 3.407], [3.957, 1.978, 4.77], [3.957, 0.0, 6.133], [5.935, 0.0, 7.496], [5.935, 1.978, 8.859], [3.957, 1.978, 10.221], [3.957, 3.957, 0.681], [5.935, 3.957, 2.044], [5.935, 5.935, 3.407], [3.957, 5.935, 4.77], [3.957, 3.957, 6.133], [5.935, 3.957, 7.496], [5.935, 5.935, 8.859], [3.957, 5.935, 10.221]]}, "structure_after_relaxing": {"cell_A": [[7.914, 0.0, 0.0], [0.0, 7.914, 0.0], [0.0, 0.0, 10.901]], "symbols": ["Ge", "Si", "Si", "Si", "Ge", "Ge", "Si", "Si", "Ge", "Si", "Si", "Si", "Si", "Si", "Si", "Ge", "Ge", "Si", "Ge", "Si", "Si", "Ge", "Ge", "Ge", "Si", "Si", "Si", "Ge", "Si", "Ge", "Ge", "Si"], "positions_A": [[0.015, 0.026, 0.708], [1.975, 0.003, 2.1], [1.988, 1.986, 3.413], [0.032, 2.009, 4.752], [0.014, -0.008, 6.079], [2.006, 0.0, 7.513], [1.959, 2.011, 8.853], [0.031, 1.984, 10.217], [0.011, 3.932, 0.714], [2.003, 3.956, 2.076], [1.956, 5.929, 3.392], [0.008, 5.903, 4.73], [0.037, 3.963, 6.097], [1.976, 3.956, 7.483], [2.01, 5.902, 8.846], [0.033, 5.931, 10.207], [3.942, -0.031, 0.715], [5.94, -0.02, 2.069], [5.923, 1.99, 3.418], [3.923, 1.982, 4.779], [3.943, 0.026, 6.101], [5.909, 0.004, 7.461], [5.959, 1.987, 8.873], [3.928, 2.012, 10.244], [3.946, 3.986, 0.721], [5.912, 3.98, 2.045], [5.957, 5.926, 3.395], [3.948, 5.933, 4.757], [3.921, 3.932, 6.119], [5.939, 3.951, 7.431], [5.901, 5.925, 8.865], [3.923, 5.902, 10.237]]}}, "second_layer": {"material": "Ge", "cell": "four atoms", "unstrained_a_by_Vegards_law_A": 5.65, "mean_strain_in_plane_percent": -0.96, "strain_along_growth_axis_percent": 0.76, "mean_tensile_stress_in_plane_GPa": -1.5, "mean_bond_lengths_A": {"Ge–Ge": 2.437}, "band_gap_eV": {"HSE06": 0.8, "HSE06 with spin–orbit coupling": 0.704}, "HSE06_valleys_above_conduction_edge_eV": {"L": [0.0, 0.0, 0.0, 0.0], "Δ": [0.13, 0.13, 0.3], "Γ": [0.17], "X": [0.34, 0.34, 0.48]}, "r2SCAN_splitting_of_top_two_valence_bands_eV": 0.078, "structure_before_relaxing": {"cell_A": [[3.957, 0.0, 0.0], [0.0, 3.957, 0.0], [0.0, 0.0, 5.701]], "symbols": ["Ge", "Ge", "Ge", "Ge"], "positions_A": [[0.0, 0.0, 0.713], [1.978, 0.0, 2.138], [1.978, 1.978, 3.563], [0.0, 1.978, 4.989]]}, "structure_after_relaxing": {"cell_A": [[3.957, 0.0, 0.0], [0.0, 3.957, 0.0], [0.0, 0.0, 5.693]], "symbols": ["Ge", "Ge", "Ge", "Ge"], "positions_A": [[0.0, -0.0, 0.712], [1.978, 0.0, 2.135], [1.978, 1.978, 3.558], [-0.0, 1.978, 4.981]]}}, "superlattice_before_relaxing": {"cell_A": [[7.914, 0.0, 0.0], [0.0, 7.914, 0.0], [0.0, 0.0, 33.429]], "symbols": ["Ge", "Si", "Si", "Si", "Ge", "Ge", "Si", "Si", "Ge", "Si", "Si", "Si", "Si", "Si", "Si", "Ge", "Ge", "Si", "Ge", "Si", "Si", "Ge", "Ge", "Ge", "Si", "Si", "Si", "Ge", "Si", "Ge", "Ge", "Si", "Ge", "Si", "Si", "Si", "Ge", "Si", "Si", "Si", "Ge", "Si", "Ge", "Si", "Si", "Si", "Si", "Ge", "Ge", "Ge", "Ge", "Ge", "Ge", "Ge", "Ge", "Ge", "Ge", "Ge", "Ge", "Ge", "Ge", "Ge", "Ge", "Ge", "Ge", "Ge", "Ge", "Ge", "Ge", "Ge", "Ge", "Ge", "Ge", "Ge", "Ge", "Ge", "Ge", "Ge", "Ge", "Ge", "Ge", "Ge", "Ge", "Ge", "Ge", "Ge", "Ge", "Ge", "Ge", "Ge", "Ge", "Ge", "Ge", "Ge", "Ge", "Ge"], "positions_A": [[0.015, 0.026, 0.708], [1.975, 0.003, 2.1], [1.988, 1.986, 3.413], [0.032, 2.009, 4.752], [0.014, 7.906, 6.079], [2.006, 0.0, 7.513], [1.959, 2.011, 8.853], [0.031, 1.984, 10.217], [0.011, 3.932, 0.714], [2.003, 3.956, 2.076], [1.956, 5.929, 3.392], [0.008, 5.903, 4.73], [0.037, 3.963, 6.097], [1.976, 3.956, 7.483], [2.01, 5.902, 8.846], [0.033, 5.931, 10.207], [3.942, 7.883, 0.715], [5.94, 7.894, 2.069], [5.923, 1.99, 3.418], [3.923, 1.982, 4.779], [3.943, 0.026, 6.101], [5.909, 0.004, 7.461], [5.959, 1.987, 8.873], [3.928, 2.012, 10.244], [3.946, 3.986, 0.721], [5.912, 3.98, 2.045], [5.957, 5.926, 3.395], [3.948, 5.933, 4.757], [3.921, 3.932, 6.119], [5.939, 3.951, 7.431], [5.901, 5.925, 8.865], [3.923, 5.902, 10.237], [0.015, 0.026, 11.608], [1.975, 0.003, 13.0], [1.988, 1.986, 14.313], [0.032, 2.009, 15.652], [0.011, 3.932, 11.614], [2.003, 3.956, 12.977], [1.956, 5.929, 14.292], [0.008, 5.903, 15.631], [3.942, 7.883, 11.616], [5.94, 7.894, 12.97], [5.923, 1.99, 14.319], [3.923, 1.982, 15.679], [3.946, 3.986, 11.621], [5.912, 3.98, 12.946], [5.957, 5.926, 14.296], [3.948, 5.933, 15.658], [0.0, 0.0, 17.062], [1.978, 0.0, 18.486], [1.978, 1.978, 19.909], [0.0, 1.978, 21.332], [0.0, 0.0, 22.755], [1.978, 0.0, 24.178], [1.978, 1.978, 25.602], [0.0, 1.978, 27.025], [0.0, 0.0, 28.448], [1.978, 0.0, 29.871], [1.978, 1.978, 31.294], [0.0, 1.978, 32.718], [0.0, 3.957, 17.062], [1.978, 3.957, 18.486], [1.978, 5.935, 19.909], [0.0, 5.935, 21.332], [0.0, 3.957, 22.755], [1.978, 3.957, 24.178], [1.978, 5.935, 25.602], [0.0, 5.935, 27.025], [0.0, 3.957, 28.448], [1.978, 3.957, 29.871], [1.978, 5.935, 31.294], [0.0, 5.935, 32.718], [3.957, 0.0, 17.062], [5.935, 0.0, 18.486], [5.935, 1.978, 19.909], [3.957, 1.978, 21.332], [3.957, 0.0, 22.755], [5.935, 0.0, 24.178], [5.935, 1.978, 25.602], [3.957, 1.978, 27.025], [3.957, 0.0, 28.448], [5.935, 0.0, 29.871], [5.935, 1.978, 31.294], [3.957, 1.978, 32.718], [3.957, 3.957, 17.062], [5.935, 3.957, 18.486], [5.935, 5.935, 19.909], [3.957, 5.935, 21.332], [3.957, 3.957, 22.755], [5.935, 3.957, 24.178], [5.935, 5.935, 25.602], [3.957, 5.935, 27.025], [3.957, 3.957, 28.448], [5.935, 3.957, 29.871], [5.935, 5.935, 31.294], [3.957, 5.935, 32.718]]}, "superlattice_after_relaxing": {"cell_A": [[7.914, 0.0, 0.0], [0.0, 7.914, 0.0], [0.0, 0.0, 33.429]], "symbols": ["Ge", "Si", "Si", "Si", "Ge", "Ge", "Si", "Si", "Ge", "Si", "Si", "Si", "Si", "Si", "Si", "Ge", "Ge", "Si", "Ge", "Si", "Si", "Ge", "Ge", "Ge", "Si", "Si", "Si", "Ge", "Si", "Ge", "Ge", "Si", "Ge", "Si", "Si", "Si", "Ge", "Si", "Si", "Si", "Ge", "Si", "Ge", "Si", "Si", "Si", "Si", "Ge", "Ge", "Ge", "Ge", "Ge", "Ge", "Ge", "Ge", "Ge", "Ge", "Ge", "Ge", "Ge", "Ge", "Ge", "Ge", "Ge", "Ge", "Ge", "Ge", "Ge", "Ge", "Ge", "Ge", "Ge", "Ge", "Ge", "Ge", "Ge", "Ge", "Ge", "Ge", "Ge", "Ge", "Ge", "Ge", "Ge", "Ge", "Ge", "Ge", "Ge", "Ge", "Ge", "Ge", "Ge", "Ge", "Ge", "Ge", "Ge"], "positions_A": [[-0.0, 0.001, 0.718], [1.974, 0.003, 2.093], [1.984, 1.986, 3.407], [0.036, 2.011, 4.757], [0.017, 7.904, 6.078], [2.007, -0.0, 7.517], [1.959, 2.012, 8.855], [0.033, 1.985, 10.218], [0.002, 3.955, 0.712], [2.005, 3.953, 2.061], [1.963, 5.926, 3.384], [0.013, 5.899, 4.726], [0.041, 3.964, 6.1], [1.977, 3.956, 7.486], [2.012, 5.9, 8.848], [0.036, 5.929, 10.21], [3.957, 7.908, 0.729], [5.94, 7.892, 2.092], [5.929, 1.993, 3.429], [3.919, 1.983, 4.777], [3.941, 0.027, 6.102], [5.909, 0.004, 7.461], [5.96, 1.988, 8.876], [3.926, 2.015, 10.25], [3.955, 3.961, 0.712], [5.909, 3.979, 2.05], [5.951, 5.921, 3.406], [3.944, 5.93, 4.764], [3.918, 3.929, 6.122], [5.94, 3.951, 7.431], [5.9, 5.924, 8.868], [3.921, 5.898, 10.243], [0.02, 0.027, 11.607], [1.975, 0.003, 13.01], [1.987, 1.982, 14.331], [0.021, 1.984, 15.658], [0.014, 3.93, 11.619], [1.999, 3.956, 12.994], [1.951, 5.934, 14.309], [-0.003, 5.932, 15.645], [3.938, 7.882, 11.617], [5.94, 7.894, 12.957], [5.924, 1.981, 14.313], [3.934, 1.978, 15.679], [3.944, 3.987, 11.635], [5.917, 3.98, 12.952], [5.964, 5.936, 14.289], [3.961, 5.938, 15.644], [0.002, -0.001, 17.02], [1.969, -0.001, 18.472], [1.97, 1.979, 19.896], [-0.0, 1.979, 21.329], [-0.001, -0.001, 22.75], [1.979, -0.001, 24.173], [1.978, 1.978, 25.599], [-0.001, 1.976, 27.028], [-0.001, 0.001, 28.462], [1.986, 0.002, 29.883], [1.987, 1.981, 31.31], [-0.003, 1.978, 32.715], [0.001, 3.96, 17.029], [1.972, 3.96, 18.473], [1.975, 5.937, 19.898], [-0.003, 5.936, 21.322], [-0.001, 3.959, 22.75], [1.978, 3.958, 24.174], [1.978, 5.937, 25.601], [0.0, 5.938, 27.03], [-0.0, 3.956, 28.452], [1.98, 3.955, 29.876], [1.983, 5.932, 31.3], [0.004, 5.936, 32.718], [3.954, 0.022, 17.058], [5.944, 0.006, 18.466], [5.942, 1.979, 19.898], [3.956, 1.979, 21.316], [3.957, 0.001, 22.745], [5.934, 0.0, 24.174], [5.936, 1.978, 25.6], [3.957, 1.978, 27.024], [3.957, 0.0, 28.45], [5.928, -0.001, 29.884], [5.927, 1.982, 31.305], [3.96, 2.002, 32.752], [3.955, 3.937, 17.055], [5.941, 3.953, 18.468], [5.938, 5.937, 19.888], [3.959, 5.937, 21.317], [3.957, 3.958, 22.745], [5.935, 3.958, 24.175], [5.935, 5.937, 25.601], [3.956, 5.936, 27.025], [3.957, 3.957, 28.449], [5.934, 3.957, 29.876], [5.93, 5.932, 31.307], [3.953, 5.91, 32.74]]}, "run_times": ["r²SCAN+rVV10 relaxation of a strained layer in VASP, 2 runs (4 to 32 atoms): 183 to 1,712 s each on 16 vCPUs (AMD EPYC, Intel Xeon).", "r²SCAN and HSE06 levels of a strained layer in VASP, 2 runs (4 to 32 atoms): 183 to 989 s each on 16 vCPUs (Intel Xeon).", "r²SCAN levels of a strained layer, without and with spin–orbit coupling, in VASP, 2 runs (4 to 32 atoms): 90 to 548 s each on 16 vCPUs (AMD EPYC).", "r²SCAN relaxation of the superlattice in VASP (96 atoms): 1,063 s on 60 vCPUs (Intel Xeon)."]}